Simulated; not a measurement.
{"formula": "CsNiInF6", "space_group": "Imma", "property": "relaxed structure and formation energy", "method": {"name": "r²SCAN+U (U = 2.4 eV on Ni)", "program": "dft", "known_error": "On oxides and halides with a U in our tests, it missed measured formation enthalpies by 0.03 eV per atom and volumes by 1% on average. Its competing phases and elements may have used any of our builds. Put on one zero, their energies agreed within 0.13 meV per atom in nine of ten, but about one magnetic run in fifty ended in another state."}, "notes": ["A learned potential took the relaxation's first steps, and DFT finished it. No distortion of lower symmetry was looked for, except any that an order of spins or orbitals brings, so the crystal may be unstable against one.", "The hull is built from a list of measured and predicted phases of these elements, in the same method. Most of those were relaxed by a learned potential and then loosely by DFT, which in a few left the potential's cell as it was.", "The energies of the metals with a U, and of O₂, F₂ and Cl₂, each have a shift that is fitted to measured formation enthalpies.", "In our tests on fluorides of Cr and Co, the method favoured the metal's higher valence by about 0.2 eV per metal atom, which bears on the energy above the hull.", "A label such as F1 counts that element's sites, in the structure's order.", "The formation energy is relative to bcc Cs, Ni's fitted energy, tetragonal In and F₂'s fitted energy.", "Our list of phases has no other structure of this formula, so none was compared.", "In our tests on five chlorides and bromides, the gap in r²SCAN with a U was up to 1.5 eV too narrow. We have tested no fluoride, whose gap may be several eV too narrow.", "r²SCAN+U can choose the wrong magnetic order, or give one to a crystal that really has none."], "structure": {"cell": {"a": 7.44, "b": 7.725, "c": 10.626}, "sites": [["Cs", "4e", 0, 0.25, 0.5953], ["Ni", "4c", 0.25, 0.25, 0.25], ["In", "4a", 0, 0, 0], ["F", "4e", 0, 0.25, 0.3087], ["F", "4e", 0, 0.25, 0.9192], ["F", "16j", 0.2053, 0.0623, 0.1214]], "relaxed_in": "r²SCAN+U (U = 2.4 eV on Ni)", "before_relaxation": {"source": "a calculated one from the Alexandria database", "space_group": "Imma", "cell": {"a": 7.523, "b": 7.831, "c": 10.759}, "sites": [["Cs", "4e", 0, 0.25, 0.5979], ["Ni", "4c", 0.25, 0.25, 0.25], ["In", "4a", 0, 0, 0], ["F", "4e", 0, 0.25, 0.3083], ["F", "4e", 0, 0.25, 0.9178], ["F", "16j", 0.2059, 0.062, 0.1216]]}}, "values": {"formation_energy_eV_per_atom": -2.748, "energy_above_hull_meV_per_atom": 0, "band_gap_eV": 3.87, "gap_is_direct": true, "least_direct_gap_eV": 3.87, "density_g_per_cm3": 4.57, "volume_Å3_per_atom": 16.96, "magnetic_order": "antiferromagnetic", "kind_of_order_is_decided_in_this_method": true, "net_moment_μB_per_formula_unit": 0.0, "dimensions_of_bonding": 3, "is_polar": false, "nearest_neighbours_Å": {"Ni–F": 1.96, "In–F": 2.06, "Cs–F": 3.05}, "neighbours": {"Cs": "12 F at 3.05 to 3.72 Å [2 more F at 4.00 Å]", "Ni": "6 F (2 at 1.96 and 4 at 2.02 Å) [NiF₆ octahedron, angles 87 to 93°]", "In": "6 F (4 at 2.06 and 2 at 2.11 Å) [InF₆ octahedron, angles 84 to 96°]", "F1": "2 Ni at 1.96 Å (143° apart) and 1 Cs at 3.05 Å", "F2": "2 In at 2.11 Å (132° apart) and 3 Cs (1 at 3.44 and 2 at 3.72 Å)", "F3": "1 Ni at 2.02 Å, 1 In at 2.06 Å (Ni–F–In 136°) and 2 Cs at 3.27 and 3.49 Å"}, "shortest_distances_of_other_pairs_Å": {"Ni–Ni": 3.72, "Ni–In": 3.77, "In–In": 3.86}, "lowest_mixture_of_other_formulas": [{"formula": "CsInF4", "space_group": "Pbcm", "share_of_atoms": 0.667, "formation_energy_eV_per_atom": -2.957, "structure_is_by_analogy": true}, {"formula": "NiF2", "space_group": "P4_2/mnm", "share_of_atoms": 0.333, "formation_energy_eV_per_atom": -2.309, "structure_is_from": "the Materials Project"}], "energy_above_that_mixture_meV_per_atom": -7}, "notes_on_the_results": {"notes": ["Through its 6 F, Ni shares corners with 2 Ni (Ni–F–Ni 143°) and 4 In. Through its 6 F, In shares corners with 4 Ni and 2 In (In–F–In 132°). That count leaves out Cs.", "The relaxed crystal is itself among the listed phases, one from Alexandria.", "Occupations of the d shells' natural orbitals, out of 1 for each spin, with U = 2.4 eV on Ni: Ni, majority 1.00 × 4, 0.99 and minority 1.00 × 3, 0.11, 0.09.", "The band gap is direct, at Γ."]}, "run_times": {"relaxation_and_ground_state": ["The learned potential PET-OMat, first guess at the structure, which DFT may not use (18 atoms): 9 s on 4 vCPUs (AMD EPYC).", "r²SCAN+U single point, 12 runs: from 7 s (18 atoms, 3×3×3 k-mesh, light settings) to 49 s (18 atoms, 5×5×5 k-mesh, spin-polarised) on 4 vCPUs, summing to 4.4 min.", "r²SCAN+U relaxation (18 atoms, 3×3×3 k-mesh, spin-polarised, 5 steps): 19 s on 4 vCPUs (Intel Xeon 6975P-C).", "r²SCAN+U single point with band energies, 2 runs (18 atoms, 5×5×5 k-mesh, spin-polarised): 32 s (bands at 14 k-points) and 76 s (bands at 77 k-points) on 4 vCPUs (Intel Xeon 6975P-C).", "Together these used 27 vCPU-minutes."]}}